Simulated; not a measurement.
{"formula": "K2Li2UTe4", "space_group": "C2/m", "property": "band gap", "method": {"name": "HSE06, without phonons or spin–orbit coupling", "program": "dft", "known_error": "We have no test on such magnets, and in our tests on four magnetic dioxides of actinides HSE06 missed the measured gap by 0.3 eV on average."}, "notes": ["Whether the gap is direct is judged in the zone of the magnetic cell, which is twice as large as the crystal's primitive cell and folds its bands.", "Spin–orbit coupling, which is left out, splits a partly filled f shell, and may change this gap markedly.", "The remaining notes are on the crystal's structure and ground state.", "A partly filled 5f shell has several states in r²SCAN, and a calculation can end in one that is up to 0.1 eV per atom above the lowest, with another gap and another ranking of the magnetic orders.", "The ground state's moments on uranium are the spins alone, without the orbital moments that spin–orbit coupling brings. The real moments on uranium, and their order, may be quite different, or they may vanish.", "r²SCAN+rVV10 can choose the wrong magnetic order, or give one to a crystal that really has none."], "values": {"band_gap_eV": 1.9, "gap_type": "indirect", "least_direct_gap_eV": 2.01, "band_gap_with_spin_orbit_eV": null}, "structure": {"cell": {"a": 16.342, "b": 4.535, "c": 8.254, "beta": 110.64}, "sites": [["K", "4i", 0.1361, 0, 0.5641], ["Li", "4i", 0.3172, 0, 0.0093], ["U", "2a", 0, 0, 0], ["Te", "4i", 0.1986, 0, 0.1875], ["Te", "4i", 0.4855, 0, 0.2436]], "relaxed_in": "r²SCAN+rVV10", "starting_structure": "a calculated one from the Alexandria database"}, "ground_state": {"method": "r²SCAN+rVV10", "program": "dft", "energy_above_hull_meV_per_atom": 0, "band_gap_eV": 0.79, "band_gap_with_spin_orbit_eV": 0.62, "magnetic_order": "antiferromagnetic"}, "notes_on_the_results": {"notes": ["HSE06 with spin–orbit coupling isn't set up here for magnets. The change that the coupling makes in r²SCAN+rVV10 would leave a gap of 1.74 eV, but what it does to this partly filled shell there needn't hold in HSE06."]}, "run_times": {"this_property": ["HSE06 single point with band energies, 2 runs (18 atoms, 18 k-points, bands at 8 k-points, spin-polarised): 12 to 32 min each on 32 vCPUs (AMD EPYC).", "PBEsol+U single point, 2 runs (18 atoms, 8 k-points, spin-polarised): 8 to 29 s each on 4 vCPUs (AMD EPYC).", "PBEsol+U single point (18 atoms, 8 k-points, spin-polarised): 94 s on 16 vCPUs (Intel Xeon).", "PBEsol+U search for the lowest filling of the orbitals (18 atoms, 8 k-points, spin-polarised, light settings): 2.8 min on 4 vCPUs (AMD EPYC).", "Together these used 24 vCPU-hours."]}}